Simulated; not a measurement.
{"formula": "Cs4Mn3Cl10", "space_group": "I4/mmm", "property": "band gap", "method": {"name": "HSE06, without phonons or spin–orbit coupling", "program": "dft", "known_error": "We have no test on such salts of divalent manganese, and in our tests on ten ionic halides without moments, to which it gave 4 to 6 eV, HSE06 was 1.1 to 2.6 eV narrower than the measured band gap."}, "notes": ["Whether the gap is direct is judged in the zone of the magnetic cell, which is twice as large as the crystal's primitive cell and folds its bands.", "Excitations within a partly filled d shell can absorb light far below this gap.", "The remaining notes are on the crystal's structure and ground state.", "r²SCAN+U+rVV10 can choose the wrong magnetic order, or give one to a crystal that really has none."], "values": {"band_gap_eV": 5.36, "gap_type": "indirect", "least_direct_gap_eV": 5.54, "sizes_of_the_largest_moments_within_atomic_spheres_μB": {"Mn": 4.49}}, "structure": {"cell": {"a": 5.099, "c": 37.121}, "sites": [["Cs", "4e", 0, 0, 0.2987], ["Cs", "4e", 0, 0, 0.4322], ["Mn", "2a", 0, 0, 0], ["Mn", "4e", 0, 0, 0.1381], ["Cl", "4c", 0, 0.5, 0], ["Cl", "4e", 0, 0, 0.0686], ["Cl", "4e", 0, 0, 0.2056], ["Cl", "8g", 0, 0.5, 0.1363]], "relaxed_in": "r²SCAN+U+rVV10 (U = 1.7 eV on Mn)", "starting_structure": "a calculated one from the Alexandria database"}, "ground_state": {"method": "r²SCAN+U+rVV10", "program": "dft", "energy_above_hull_meV_per_atom": 2, "band_gap_eV": 4.62, "magnetic_order": "antiferromagnetic"}, "run_times": {"this_property": ["HSE06 single point with band energies (34 atoms, 9 k-points, bands at 6 k-points, spin-polarised): 96 s on 32 vCPUs (AMD EPYC)."]}}